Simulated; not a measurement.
{"formula": "MnIrO6", "space_group": "C2", "property": "one free layer's structure and bands, and the energy to peel it off the crystal", "method": {"name": "r²SCAN+rVV10, with HSE06 for the gap that is marked so", "program": "The DFT code, and the DFT code for the layer's spin–orbit coupling, in r²SCAN's locally collinear form", "known_error": "Layers with moments or a Hubbard U are all but untested against measurement, and in our tests of r²SCAN+rVV10 on others its exfoliation energies lay within the wide scatter of measurements for three crystals and 35% under the one measurement for a fourth, the gaps of 11 monolayers were on average a fifth narrower than tunnelling spectra give on a substrate (which itself narrows them), and the ionisation energies of three dichalcogenides were within 0.15 eV of the usual values on a substrate, so that with the narrow gaps their affinities came out 0.4 to 0.6 eV too large, while wide-gap BN's ionisation energy was 1.5 eV too small. Those tests were all without HSE06."}, "notes": ["The gap is called direct or indirect in the zone of the layer's magnetic cell.", "X lies along the layer's a, and Y along its b.", "Here k is in the reciprocal vectors of the layer's cell.", "The layer's other figures leave out spin–orbit coupling.", "The free layer keeps the order of spins that it has within the crystal, and no other was tried.", "The shortest contact between the crystal's layers is O–O.", "The layer was relaxed with about 14 Å of vacuum between its images, keeping its symmetry, and wasn't tested for distortions or unstable vibrations. Its cell is converged to about 0.3% by its stress, with any steps made between relaxations in fixed cells.", "The space group and the ground state are the bulk crystal's, as are the sizes of the errors in the later notes, though their warnings about the method hold for the layer too.", "The remaining notes are on the crystal's structure and ground state.", "Without a U, the gap in r²SCAN+rVV10 of a compound with moments on an open d shell can be several times too narrow.", "r²SCAN+rVV10 can choose the wrong magnetic order, or give one to a crystal that really has none."], "caution": "Some of these results are doubtful; see the notes after them.", "values": {"exfoliation_energy_meV_per_Å2": 19.0, "exfoliation_energy_meV_per_atom": 52, "exfoliation_energy_from_a_better_stacking_meV_per_Å2": 20.4, "layer_band_gap_eV": 0.32, "layer_gap_is_direct": false, "layer_least_direct_gap_eV": 0.46, "layer_valence_top_at": "X", "layer_conduction_bottom_at": "a point near k = (0.26, 0.5)", "layer_band_gap_hse06_eV": 1.66, "layer_band_gap_with_spin_orbit_eV": 0.21, "layer_ionisation_energy_eV": 8.27, "layer_electron_affinity_eV": 7.95, "layer_magnetic_order": "antiferromagnetic", "layer_thickness_between_outermost_nuclei_Å": 2.15, "layer_strain_when_freed_percent": {"least": -0.1, "greatest": 0.2}, "layer_spacing_in_the_crystal_Å": 4.49, "shortest_contact_between_layers_Å": 2.8}, "structure": {"free_layer": {"layer_group_in_its_standard_setting": "c211", "cell": {"a": 5.046, "b": 8.632, "gamma": 90.0}, "columns": ["element", "x", "y", "height_Å", "moment_within_its_sphere_μB"], "atoms": [["Mn", 0.0, 0.0122, 0.0, 2.2], ["Mn", 0.5, 0.5122, 0.0, -2.2], ["Ir", 0.0, 0.3464, 0.0, 0.32], ["Ir", 0.5, 0.8464, 0.0, -0.32], ["O", 0.0964, 0.1773, -1.077, -0.17], ["O", 0.5964, 0.6773, -1.077, 0.17], ["O", 0.1947, 0.4871, -1.021, 0.13], ["O", 0.6947, 0.9871, -1.021, -0.13], ["O", 0.1899, 0.8706, -1.017, -0.21], ["O", 0.6899, 0.3706, -1.017, 0.21], ["O", 0.3101, 0.3706, 1.017, 0.21], ["O", 0.8101, 0.8706, 1.017, -0.21], ["O", 0.3053, 0.9871, 1.021, -0.13], ["O", 0.8053, 0.4871, 1.021, 0.13], ["O", 0.4036, 0.6773, 1.077, 0.17], ["O", 0.9036, 0.1773, 1.077, -0.17]], "relaxed_in": "r²SCAN+rVV10"}, "bulk_crystal": {"cell": {"a": 5.038, "b": 8.64, "c": 4.813, "beta": 111.25}, "sites": [["Mn", "2a", 0, 0, 0], ["Ir", "2a", 0, 0.6665, 0], ["O", "4c", 0.1816, 0.835, 0.2403], ["O", "4c", 0.233, 0.6425, 0.774], ["O", "4c", 0.2281, 0.0243, 0.7741]], "relaxed_in": "r²SCAN+rVV10", "starting_structure": "a calculated one from the Open Quantum Materials Database"}}, "ground_state": {"method": "r²SCAN+rVV10", "program": "dft", "energy_above_hull_meV_per_atom": 345, "magnetic_order": "antiferromagnetic"}, "notes_on_the_results": {"notes": ["By an estimate from runs of rigid layers, the crystal would gain 1.4 meV/Å² by sliding its layers to another stacking.", "Where the edges lie is less sure than the gap, since other valleys may come close.", "In HSE06, by the DFT code, at the same positions and without spin–orbit coupling, the layer's gap is 1.66 eV. The crystal's gap in HSE06 is 1.52 eV.", "In the DFT code's r²SCAN+rVV10, the layer's gap is 0.21 eV with spin–orbit coupling and 0.34 eV without. The gaps alone don't show whether it has inverted the bands. The run with the coupling was started with the spins along the layer's normal.", "The spins' common axis was held where it started, and another may be lower in energy.", "With spin–orbit coupling, Ir's spin density can point many ways within each atom, and r²SCAN has no unique form for that. The run with it takes the locally collinear form, which follows the spin's direction at each point. The gap and Ir's spin can depend strongly on that choice, and on the code. The projected form, which is the DFT code's default and takes only the spin along one axis, tends to give narrower gaps, and the multicollinear form wider ones. None is known to be the most accurate.", "The crystal's gap with spin–orbit coupling isn't given, since this calculation's run of it took the projected form.", "The cell given is the layer's magnetic one, with 2 times the area of its chemical cell.", "Another pattern of opposed spins may be lower in the crystal.", "The remaining notes are on the crystal's structure and ground state.", "Against the structure on which the magnetic orders were first compared, the lowest one's relaxation strains the crystal by up to 1.1% and shifts atoms by up to 0.09 Å."]}, "run_times": {"this_property": ["r²SCAN+rVV10 single point, 9 runs (spin-polarised): from 12 s (16 atoms, 24 k-points, cell with vacuum) to 67 s (32 atoms, 120 k-points) on 16 vCPUs (AMD EPYC), summing to 6.5 min.", "r²SCAN+rVV10 relaxation in a fixed cell, 4 runs (16 atoms, 24 k-points, spin-polarised, cell with vacuum): from 13 s (4 steps) to 21 s (6 steps) on 16 vCPUs (AMD EPYC), summing to 69 s.", "r²SCAN+rVV10 single point with band energies, 6 runs (16 atoms, 24 k-points, spin-polarised, cell with vacuum): from 35 s (bands at 34 k-points) to 57 s (bands at 74 k-points) on 16 vCPUs (AMD EPYC), summing to 4.4 min.", "HSE06 single point with band energies (16 atoms, 18 k-points, bands at 3 k-points, spin-polarised): 50 s on 32 vCPUs (AMD EPYC).", "HSE06 single point with band energies (32 atoms, 30 k-points, bands at 3 k-points, spin-polarised): 2.0 min on 16 vCPUs (AMD EPYC).", "r²SCAN+rVV10 single point with band energies (16 atoms, 20 k-points, bands at 15 k-points, spin-polarised, cell with vacuum): 51 s on 16 vCPUs (Intel Xeon).", "r²SCAN+rVV10+SOC single point with band energies (16 atoms, 20 k-points, bands at 15 k-points, with a search for the band edges over many further k-points, cell with vacuum): 1.9 min on 16 vCPUs (Intel Xeon).", "Together these used 5.0 vCPU-hours."]}}